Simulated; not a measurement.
{"step": "BF3* → BF2* + F*", "face": "Ir(100)", "about": "Part of a network of reactions for the thermal atomic layer deposition of Ir on itself. The slab was cut from the crystal at rev-vdW-DF2's lattice (a = 3.859 Å), and is 7.7 Å thick, with its lowest 60% of atoms held. In rev-vdW-DF2 its surface energy is 22% above that of the lowest face that was tried, (111). In rev-vdW-DF2's tests of this slab with Cl, CO and an adatom, a finer k-mesh than the energies' moved an energy of adsorption by up to 0.009 eV (0.5%), a wider cell (where the site was the same) by 0.02 eV (0.9%), and more held layers by 0.06 eV (3.3%), where the percentages are of those energies' mean size. This face is as it was cut. A real clean Ir(100) takes on a denser, nearly hexagonal top layer, which many adsorbates undo, and which wasn't calculated.", "method": "Plane-wave PAW DFT in our DFT code. rev-vdW-DF2 made the structures and vibrations, from starts that learned potentials proposed, and r²SCAN+rVV10, optB88-vdW and RPBE are single points on those structures. optB88-vdW is close kin to rev-vdW-DF2, so their agreement shows little, and RPBE has no dispersion, so it binds large fragments too weakly. A star marks what is adsorbed. Each fragment is alone in its cell on a clean face, where a film that grows is crowded and rough. Energies are electronic, with no zero-point energy unless they say so. The slab is Ir80, with its lowest 48 atoms held, in a cell of 1.19 nm² by 25 Å, with a dipole correction. Its k-mesh is 2×2 shifted for structures and 3×3 shifted for energies, which are extrapolated from a Gaussian smearing of 0.2 eV. Each energy had a search for lower electronic states. rev-vdW-DF2's also tested for a magnet, and the other methods have spin only where it found one. Wavenumbers are with the slab held still, so by the reduced mass the stretch of a bond to one of its atoms is too low, by up to about half where that atom is much the lighter. Reactants and products are each at their lowest found, and apart, from runs that aren't among those timed here. Free molecules and solids were relaxed in rev-vdW-DF2 too, in cells and meshes of their own, and each method has one cutoff for them and the slab. Atoms count as bonded within 1.22 times the sum of their covalent radii plus 0.1 Å, and hollows of different stacking aren't told apart.", "search": "The learned potential PET-MAD began 18 scans and 40 guesses with the bonds half made, and refined the lowest, which it also tried at 24 other places. Another learned potential climbed from 32 copies of the lowest tops. DFT tried 2 of the lowest paths, and a lower one may exist. Moves between sites and conformers are taken to be faster than the step. One calculator jumped between all these structures, which is the likely cause of any warning on its trajectory's energy.", "known_errors": ["Against 15 barriers of small molecules on Ru, Rh, Ir and NiAl, derived from measurements (three are those of functionals that match molecular beams, one of them RPBE), the mean absolute error was 0.41 eV (46% of the mean size) in rev-vdW-DF2, 0.50 (55%) in r²SCAN+rVV10, 0.35 (39%) in optB88-vdW and 0.16 (18%) in RPBE. On average rev-vdW-DF2 put the 7 from the gas 0.56 eV (77%) too low, the 5 splittings on the surface 0.29 eV (31%) too low and the 3 recombinations 0.28 eV (22%) too high. In rev-vdW-DF2, 29 differences between them of over 0.2 eV (0.87 on average) were 58% off, and 86% had the right sign. So rev-vdW-DF2 missed our pass mark (0.2 eV and 25%, with differences under 50% off and 85% right in sign). RPBE met it. Trends between faces are barely tested. No measured case had a halogen, a precursor or a large ligand, or was on Mo or a silicide.", "A random 162 steps were searched again on PET-MAD alone, about three times as hard and from another seed. In rev-vdW-DF2 its top was over 0.1 eV lower (about 14% of a typical barrier) in 24, and that much higher in 11. Only 10 of the lower ones were converged saddles that lead to the products, and those were at most 0.5 eV lower.", "As a test of the program alone, VASP made r²SCAN+rVV10 single points on the same structures for 1099 steps of smaller fragments without spin. Its barriers differed from our DFT code's by a mean 0.004 eV (0.6% of their mean size), and by at most 0.03."], "outcome": "The top is a saddle that was converged on DFT's forces, with a negative curvature along its mode. DFT relaxations from its two sides gave the structures before and after it. Those could stop at 0.05 eV/Å, so either may be a shelf and no true minimum.", "top_above_the_reactants_eV": {"rev-vdW-DF2": 0.67, "r²SCAN+rVV10": 0.59, "optB88-vdW": 0.69, "RPBE": 0.99, "range": "0.40 eV, 54% of their mean size (0.10 eV without RPBE)"}, "top_above_the_free_molecule_eV": {"rev-vdW-DF2": 0.47, "r²SCAN+rVV10": 0.28, "optB88-vdW": 0.42, "RPBE": 1.07, "range": "0.79 eV, 141% of their mean size (0.19 eV without RPBE)", "signs": "agree"}, "reaction_energy_eV": {"rev-vdW-DF2": 0.46, "r²SCAN+rVV10": 0.29, "optB88-vdW": 0.49, "RPBE": 0.78, "range": "0.49 eV, 97% of their mean size (0.20 eV without RPBE)", "signs": "agree"}, "rates": {"about": "By transition-state theory, at kT/h over the highest in free energy of the top and the two sides, with no tunnelling, diffusion or count of equivalent paths. Where two fragments meet, a constant is per site, and is to be multiplied by both coverages. The adsorbate's atoms vibrate harmonically on a rigid slab, with imaginary modes and those under 50 cm⁻¹ raised to that, which understates the entropy of what is loosely bound.", "°C": [200, 300, 400], "forward": {"rev-vdW-DF2_zero_point_change_to_the_top_eV": -0.06, "rev-vdW-DF2_prefactor_over_the_top_at_300_°C_per_s": "1.5e+11", "log10_rate_constant_per_s": {"rev-vdW-DF2": [4.7, 5.8, 6.6], "r²SCAN+rVV10": [5.5, 6.5, 7.3], "optB88-vdW": [4.4, 5.6, 6.5], "RPBE": [1.3, 3.0, 4.3], "range": [4.2, 3.5, 3.0], "range_without_RPBE": [1.1, 0.9, 0.8]}}, "backward": {"rev-vdW-DF2_zero_point_change_to_the_top_eV": -0.01, "rev-vdW-DF2_prefactor_over_the_top_at_300_°C_per_s": "2.0e+12", "log10_rate_constant_per_s": {"rev-vdW-DF2": [10.2, 10.6, 10.9], "r²SCAN+rVV10": [9.3, 9.8, 10.2], "optB88-vdW": [10.3, 10.6, 10.9], "RPBE": [10.2, 10.6, 10.9], "range": [1.0, 0.8, 0.7], "range_without_RPBE": [1.0, 0.8, 0.7]}}, "from_the_gas": {"about": "Of an ideal gas that is trapped at every collision, and then either leaves or takes this step, on 15 sites a nm².", "collisions_per_site_and_s_at_10_Pa": [9800.0, 8900.0, 8200.0], "log10_chance_per_collision": {"rev-vdW-DF2": [-8.2, -7.2, -6.5], "r²SCAN+rVV10": [-6.2, -5.5, -5.1], "optB88-vdW": [-7.7, -6.8, -6.1], "RPBE": [-14.7, -12.5, -11.0], "range": [8.5, 7.0, 5.9], "range_without_RPBE": [2.0, 1.7, 1.4]}}}, "in_rev-vdW-DF2": {"apart": {"BF3*": "no bond to the slab", "F*": "F to 2 Ir", "BF2*": "B to 1 Ir"}, "along_the_path": {"before": {"eV_against_the_top_on_the_structures_mesh": -0.62, "parting_B2–F3_Å": 1.33, "bonded": "no bond to the slab"}, "top": {"eV_against_the_top_on_the_structures_mesh": 0.0, "parting_B2–F3_Å": 2.1, "bonded": "B to 1 Ir; F to 1 Ir"}, "after": {"eV_against_the_top_on_the_structures_mesh": -0.06, "parting_B2–F3_Å": 2.81, "bonded": "B to 1 Ir; F to 1 Ir"}}, "at_the_top": {"bonds_to_the_slab_Å": {"B2–Ir(s)": [2.14], "F3–Ir(s)": [2.0]}, "own_bonds_Å": {"F1–B2": 1.34, "B2–F4": 1.34}, "bader_charge_e": -0.41, "bader_charges_e": {"F1": -0.83, "B2": 1.84, "F3": -0.6, "F4": -0.83}, "work_function_eV": {"clean": 5.81, "with_it": 6.29}, "d_band_centre_of_the_bonded_atoms_when_clean_eV": -2.02, "largest_move_of_a_slab_atom_Å": 0.08, "wavenumbers_cm-1": "206i 41 74 76 172 228 233 344 490 559 1061 1274", "structure_Å": "F1 0.00 0.00 2.82; B2 -0.11 1.14 2.13; F3 -2.21 1.13 2.06; F4 -0.02 2.29 2.80; Ir(s) 0.24 1.13 0.02; Ir(s) -2.50 1.13 0.08"}}, "notes": ["No barrier was sought between the gas and its adsorbed state."], "run_times": ["a search for a fragment's poses with the learned potential PET-MAD (84 atoms): 298 s on 16 vCPUs (Intel Xeon).", "a search for a step's saddles with the learned potential PET-MAD (84 atoms): 1,234 s on 16 vCPUs (AMD EPYC).", "rev-vdW-DF2 search for a saddle and its ends in our DFT code, with the learned potential PET-MAD choosing the steps (84 atoms): 1,164 s on 16 vCPUs (AMD EPYC).", "rev-vdW-DF2 relaxation of a slab in our DFT code (80 atoms): 58 s on 16 vCPUs (Intel Xeon).", "rev-vdW-DF2 single point on a slab in our DFT code, with a search for lower electronic states, 3 runs (80 to 84 atoms): 29 to 653 s each on 16 vCPUs (AMD EPYC, Intel Xeon).", "r²SCAN+rVV10 single point on a slab in our DFT code, with a search for lower electronic states, 2 runs (80 to 84 atoms): 185 to 193 s each on 16 vCPUs (AMD EPYC).", "optB88-vdW single point on a slab in our DFT code, with a search for lower electronic states, 2 runs (80 to 84 atoms): 49 to 83 s each on 16 vCPUs (AMD EPYC).", "RPBE single point on a slab in our DFT code, with a search for lower electronic states, 2 runs (80 to 84 atoms): 56 to 100 s each on 16 vCPUs (AMD EPYC, Intel Xeon).", "searches for saddles and their ends with a learned potential, and not DFT (84 atoms): 10 s on one shared H100.", "rev-vdW-DF2 force constants of an adsorbate by finite differences in our DFT code (84 atoms): 428 s on 16 vCPUs (AMD EPYC)."]}